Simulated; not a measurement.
{"formula": "La6GeAs2S3", "space_group": "C2/m", "property": "electric field gradients and quadrupole couplings", "method": {"name": "r²SCAN+rVV10", "program": "dft", "known_error": "In our tests on 74 crystals, 83 quadrupole couplings of various elements lay typically 10% from the measured ones, and within 25% four times in five, though small ones can be far off."}, "notes": ["The gradients are for atoms at rest. Vzz is the tensor's principal value of largest size. A coupling is the size of eQVzz/h, for the isotope's tabulated quadrupole moment Q (Stone, IAEA, INDC(NDS)-0833, 2021). A site's number counts its element's sites in the structure's order."], "caution": "Some of these results are doubtful; see the notes after them.", "values": {"sites": {"La1": {"Vzz_1e21_V_per_m2": -2.95, "asymmetry": 0.34, "isotope": "139La", "quadrupole_coupling_size_MHz": 14.7, "highest_NQR_line_MHz": 3.11}, "La2": {"Vzz_1e21_V_per_m2": 0.99, "asymmetry": 0.01, "isotope": "139La", "quadrupole_coupling_size_MHz": 4.94, "highest_NQR_line_MHz": 1.06}, "La3": {"Vzz_1e21_V_per_m2": 2.93, "asymmetry": 0.49, "isotope": "139La", "quadrupole_coupling_size_MHz": 14.6, "highest_NQR_line_MHz": 3.05}, "Ge": {"Vzz_1e21_V_per_m2": 0.79, "asymmetry": 0.48, "isotope": "73Ge", "quadrupole_coupling_size_MHz": 3.73, "highest_NQR_line_MHz": 0.61}, "As": {"Vzz_1e21_V_per_m2": 1.54, "asymmetry": 0.39, "Vzz_axis": "at 58° to its shortest bond (to La)", "isotope": "75As", "quadrupole_coupling_size_MHz": 11.6, "highest_NQR_line_MHz": 5.92}, "S1": {"Vzz_1e21_V_per_m2": -1.03, "asymmetry": 0.25, "isotope": "33S", "quadrupole_coupling_size_MHz": 1.73, "highest_NQR_line_MHz": 0.873}, "S2": {"Vzz_1e21_V_per_m2": -1.05, "asymmetry": 0.14, "isotope": "33S", "quadrupole_coupling_size_MHz": 1.76, "highest_NQR_line_MHz": 0.881}}}, "structure": {"cell": {"a": 18.593, "b": 4.29, "c": 8.523, "beta": 102.63}, "sites": [["La", "4i", 0.166, 0, 0.0817], ["La", "4i", 0.1662, 0, 0.584], ["La", "4i", 0.4996, 0, 0.2491], ["Ge", "2a", 0, 0, 0], ["As", "4i", 0.3324, 0, 0.6649], ["S", "2c", 0, 0, 0.5], ["S", "4i", 0.3326, 0, 0.1677]], "relaxed_in": "r²SCAN+rVV10", "starting_structure": "a calculated one from the Alexandria database"}, "ground_state": {"method": "r²SCAN+rVV10", "program": "dft", "energy_above_hull_meV_per_atom": 12, "magnetic_order": "none"}, "notes_on_the_results": {"notes": ["At As, a coarser mesh of k-points changes the gradient by 7%.", "By Löwdin's projections, As's p orbital along the axis of Vzz holds 1.32 electrons, and the two across it 1.31 each on average. These counts move charge from anions to cations, so they compare only between sites with like neighbours, and to about 0.03 electron. In our tests an imbalance of under 0.2 electron followed the gradient poorly.", "At La1, La2, La3, Ge, S1 and S2, a coarser mesh of k-points may change the gradient by up to a quarter, or by 0.04 × 10²¹ V/m² where it is small."]}, "run_times": {"this_property": ["r²SCAN+rVV10 single point with electric field gradients, 2 runs (12 atoms): 21 s (288 k-points) and 39 s (648 k-points) on 16 vCPUs (AMD EPYC).", "r²SCAN+rVV10 single point (12 atoms, 288 k-points): 25 s on 16 vCPUs (AMD EPYC).", "Together these used 23 vCPU-minutes."]}}